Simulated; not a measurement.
{"property": "formation energy and charge levels of a defect in a 2D semiconductor or insulator", "host": "monolayer WSe₂ (2H)", "formula": "WSe2", "defect": "Si on a site of W beside an adatom of H", "symbol": "Si_W–H_ad", "series": ["Atoms on a site of W, beside an adatom of H, in monolayer WSe₂, with what is put in changing", "Monolayers with Si on the site of a cation beside H as an adatom, with the host changing"], "method": "Plane-wave PAW DFT in our DFT code, on a free-standing monolayer that repeats only in its plane, with no symmetry and no vibrations. r²SCAN+rVV10 made 106 rough relaxations in a cell of 48 sites at one k-point, from different sites, remade bonds, random moves and net spins, and from the lowest neutral shapes among 120 relaxations in a learned potential. The search had no starts from the learned potential PET-MAD. In 3,051 other cases its starts gave a neutral form over 0.1 eV (4% of a typical gap) below the other first starts' in 1.0%, and such a form of another defect in 2.4%. That test covered only neutral states. r²SCAN+rVV10 relaxed the lowest few at each charge in the main cell of 108 sites at Γ, and HSE06, which has no dispersion here, relaxed the lowest few of those, and each charge's shape at the next. r²SCAN+rVV10 also tried HSE06's lowest. rev-vdW-DF2 relaxed only r²SCAN+rVV10's lowest, or failing that HSE06's. Each of these three functionals has its own lattice, which is held. Forces were brought under 0.025 eV/Å. The charges from −2 to +2 were tried. The screened hybrid is a single point on HSE06's structure. It is r²SCAN with a share of exact exchange that follows the sheet's calculated screening, from 6% at short range to 100% at long range. Spin–orbit coupling is only in the values that name it, which are single points with any moment along the normal. Each listed charge's lowest state in the main cell was tested by our DFT code's search for lower electronic states. A charged cell is corrected to a lone defect by our own form of the dielectric-slab correction (after Komsa and others, Phys. Rev. X 4, 031044), with r²SCAN+rVV10's static polarisabilities and the far atoms' potentials.", "lab_check_and_known_error": "This kind missed its lab check for levels, sites and ionisation energies, and passed it for the type of doping. The levels were measured by tunnelling in Mo and W dichalcogenides on substrates, while these sheets are free, and are themselves uncertain by 0.1 to 0.35 eV. With spin–orbit shifts added, HSE06's one-electron levels missed 21 measured depths by 0.30 eV on average (14% of the gap, against a mark of 10%), mostly by being shallower, and ordered 87% of clearly different pairs rightly. Its charge transition levels missed 12 by 0.29 eV (15%), the screened hybrid's by 0.27 (14%), and both ordered only 55% rightly. HSE06 had the measured type of doping in 24 of 26 cases, and the site, shape or spin in 10 of 14, some of them measured on thicker crystals, and two hosts' ionisation energies missed by 3% on average. Before doubtful measurements were set aside those were 25 of 29, 10 of 15 and, for three hosts, 6%. No formation energy was checked against a measurement. In r²SCAN+rVV10, and mostly in Mo and W dichalcogenides, a cell about twice as large moved formation energies and levels by 0.02 eV on average (under 1% of the mean energy or gap), though a shallow carrier's can move by 0.2. In that functional VASP repeated 49 formation energies to 0.02 eV on average (0.7% of their mean size), and 99 levels to under 0.01 eV (0.3% of the gap). In 59 cases from across this kind, a search with three times the starts found an HSE06 state that was over 0.1 eV lower (4% of a typical gap) at 10 of 195 charges, by up to 0.85 eV, though at none in a Mo or W dichalcogenide.", "definitions": "A defect counts as named while its guests stay near their sites and no other atom leaves its own by most of a bond. Other defects of the same atoms, such as swaps, weren't searched in full. Charge transition levels are thermodynamic, between the lowest shapes and spins found at each charge, and include the weakly screened energy of charging a sheet in vacuum. Of the band gaps, only the screened hybrid's and G₀W₀'s have that energy too, so a level just beyond another method's edge (a negative depth) can be inside a free sheet's gap. The screened hybrid's depths can be a few tenths of an eV too large, as its gap is mostly wider than G₀W₀'s and lacks spin–orbit coupling. A substrate or a dielectric would narrow the gap, and make donors and acceptors shallower. A carrier spreads over the cell if its mean weight on the outer half of the atoms is over 60% of that on all. A charge that is only such a carrier isn't counted, and a method that doesn't hold a charge has no value for its levels. A defect that is positive at mid-gap acts as a donor, and one that is negative as an acceptor, while a neutral one may still be a deep trap. There two charges are given where a level lies within 0.1 eV, and a neutral defect's spread carrier counts as given up. The screening length is 2π times the in-plane polarisability. One-electron levels are Kohn–Sham eigenvalues above that method's valence band, aligned by the far atoms with no charge correction. They're among the ten bands on either side of the last filled one, less those that spread over the cell. Without spin or spin–orbit coupling each holds two electrons. HSE06's solid reservoirs have r²SCAN+rVV10's cells, which are scaled to its own minimum unless they hold layers, chains or molecules. In a limit that is rich in one of the host's elements, the monolayer sets the other's, and no further compound is considered. A method in which the monolayer is unstable against its elements has no such limits. Heights count from the bent sheet, and nearest atoms are in Å from the defect's middle, with z along the normal. Moments are Hirshfeld's. A small v is a vacancy.", "notes": ["Si_W–H_ad(+1) has another spin within 0.05 eV in HSE06, so its spin is undecided.", "Si_W–H_ad(+1) has opposed moments in HSE06, which favours them, so it may be a broken-symmetry stand-in for the true spin state. Its largest moment is 0.4 μB there, and 0.3 in r²SCAN+rVV10.", "In r²SCAN+rVV10 the level to the charge +2 lies well inside the valence band, and isn't listed.", "At the charge -2, r²SCAN+rVV10 didn't hold a further electron at the defect."], "host_values": {"lattice_constants_Å": {"HSE06": [3.287], "r²SCAN+rVV10": [3.299], "rev-vdW-DF2": [3.304]}, "bonds_in_HSE06_Å": {"W–Se": [2.52]}, "band_gap_eV": {"HSE06": 2.08, "screened hybrid": 2.58, "r²SCAN+rVV10": 1.7, "rev-vdW-DF2": 1.6, "r²SCAN+rVV10 with spin–orbit coupling": 1.41, "G₀W₀ from r²SCAN, on HSE06's structure": 2.35}, "valence_band_from_the_vacuum_eV": {"HSE06": -5.47, "screened hybrid": -5.77, "r²SCAN+rVV10": -5.34, "rev-vdW-DF2": -5.31, "r²SCAN+rVV10 with spin–orbit coupling": -5.09}, "static_screening_length_in_r²SCAN+rVV10_Å": 44.1, "formation_energy_eV_per_formula_unit": {"HSE06": -1.94, "r²SCAN+rVV10": -1.62, "rev-vdW-DF2": -1.48}}, "formation_energy_when_neutral_eV": {"from diamond-structure Si, H₂ gas and bcc W": {"HSE06": 3.56, "r²SCAN+rVV10": 3.3, "rev-vdW-DF2": 3.28}, "on the two limits": "They are lower bounds, since a guest's own compounds with the host's elements may form first, which can raise them by several eV.", "W-rich, with Si from diamond-structure Si and H from H₂ gas": {"HSE06": 3.56, "r²SCAN+rVV10": 3.3, "rev-vdW-DF2": 3.28}, "Se-rich, with Si from diamond-structure Si and H from H₂ gas": {"HSE06": 1.61, "r²SCAN+rVV10": 1.68, "rev-vdW-DF2": 1.8}}, "energy_to_part_it_into_its_two_neutral_defects_eV": {"HSE06": 2.23, "r²SCAN+rVV10": 2.15, "rev-vdW-DF2": 2.13}, "charge_with_the_Fermi_level_at_mid_gap": {"HSE06": "0 or -1", "screened hybrid": "0 or -1", "r²SCAN+rVV10": "0 or -1", "rev-vdW-DF2": "0 or -1"}, "charges_stable_within_the_gap": {"HSE06": [1, 0, -1], "screened hybrid": [1, 0, -1]}, "charge_transition_levels": [{"transition": "(+1/0)", "from_the_vacuum_eV": {"HSE06": -5.25, "screened hybrid": -5.26, "r²SCAN+rVV10": -5.28, "rev-vdW-DF2": -5.32, "r²SCAN+rVV10 with spin–orbit coupling": -5.22}, "above_the_valence_band_eV": {"HSE06": 0.23, "screened hybrid": 0.51, "r²SCAN+rVV10": 0.06, "rev-vdW-DF2": 0.0, "r²SCAN+rVV10 with spin–orbit coupling": -0.13}, "below_the_conduction_band_eV": {"HSE06": 1.85, "screened hybrid": 2.07, "r²SCAN+rVV10": 1.64, "rev-vdW-DF2": 1.6, "r²SCAN+rVV10 with spin–orbit coupling": 1.54}}, {"transition": "(0/-1)", "from_the_vacuum_eV": {"HSE06": -4.46, "screened hybrid": -4.46, "r²SCAN+rVV10": -4.44, "rev-vdW-DF2": -4.48, "r²SCAN+rVV10 with spin–orbit coupling": -4.39}, "above_the_valence_band_eV": {"HSE06": 1.02, "screened hybrid": 1.31, "r²SCAN+rVV10": 0.91, "rev-vdW-DF2": 0.84, "r²SCAN+rVV10 with spin–orbit coupling": 0.7}, "below_the_conduction_band_eV": {"HSE06": 1.06, "screened hybrid": 1.27, "r²SCAN+rVV10": 0.79, "rev-vdW-DF2": 0.76, "r²SCAN+rVV10 with spin–orbit coupling": 0.71}}], "agreement_of_the_methods": "HSE06, r²SCAN+rVV10 and rev-vdW-DF2 agree on the sign of the formation energy from the elements, and span 0.28 eV, or 8% of the largest. HSE06, screened hybrid, r²SCAN+rVV10 and rev-vdW-DF2 agree on its charge at mid-gap, though a level lies close to there. From the vacuum, the 4 functionals' (+1/0) levels span 0.07 eV, or 3% of HSE06's gap. From the vacuum, the 4 functionals' (0/-1) levels span 0.04 eV, or 2% of HSE06's gap.", "states": [{"charge": 1, "method": "HSE06", "net_spin_μB": 0, "structure": "One Si lies 0.27 Å along the normal and 0.69 Å sideways from a site of W, with 5 Se at 2.36 (×2), 2.40 (×2) and 2.53 Å and 2 W at 2.77 Å. From it, that site's other neighbours are 1 Se at 3.47 Å. One H lies 1.25 Å beyond the sheet's outer plane of atoms, leaning from its nearest atom, with 1 Se at 1.48 Å. The sheet bends by 0.1 Å across the cell. The Si and the H are 4.93 Å apart.", "largest_moments_μB": ["W 0.38", "W -0.38", "W 0.30", "W -0.30"], "Bader_charges_e": ["Si +1.60", "H -0.07"], "one_electron_levels_in_the_gap_eV": {"HSE06": ["0.82: up, empty, 65% on W, 32% on Se", "1.82: up, empty, 65% on W, 33% on Se", "0.82: down, empty, 65% on W, 32% on Se", "1.82: down, empty, 65% on W, 33% on Se"], "r²SCAN+rVV10 with spin–orbit coupling": ["0.27 (×2): empty", "1.29 (×2): empty"]}, "charge_correction_eV": 0.75, "nearest_atoms": ["Si 1.60 0.92 -0.27", "H -1.60 -0.92 3.00", "Se -0.76 -0.44 1.88", "Se -0.46 -0.27 -1.14", "Se 0.95 2.61 -1.78", "Se 2.74 -0.48 -1.78", "Se 0.96 2.43 1.49", "Se 2.58 -0.39 1.49", "W 4.35 0.62 -0.10", "W 2.71 3.45 -0.09", "Se -2.37 -3.32 1.81", "Se -4.06 -0.39 1.81", "W -2.44 0.56 0.18", "W -0.74 -2.39 0.18", "W -0.69 3.53 -0.03", "W 2.71 -2.37 -0.03", "Se 4.34 2.51 -1.77", "Se 4.30 2.48 1.60", "Se -2.29 2.54 1.71", "Se 1.05 -3.25 1.71"], "next_states_found": [{"higher_by_eV": {"HSE06": 0.02}, "net_spin_μB": 2, "structure": "One Si lies 0.24 Å along the normal and 0.72 Å sideways from a site of W, with 5 Se at 2.35 (×2), 2.39 (×2) and 2.58 Å and 2 W at 2.76 Å. From it, that site's other neighbours are 1 Se at 3.47 Å. One H lies 1.25 Å beyond the sheet's outer plane of atoms, leaning from its nearest atom, with 1 Se at 1.48 Å. The Si and the H are 4.94 Å apart."}]}, {"charge": 0, "method": "HSE06", "net_spin_μB": 1, "structure": "One Si lies 0.26 Å along the normal and 0.67 Å sideways from a site of W, with 5 Se at 2.36 (×2), 2.38, 2.41 and 2.49 Å and 2 W at 2.79 Å. From it, that site's other neighbours are 1 Se at 3.42 Å. One H lies 1.22 Å beyond the sheet's outer plane of atoms, leaning from its nearest atom, with 1 Se at 1.48 Å. The Si and the H are 4.89 Å apart.", "largest_moments_μB": ["W 0.40", "W 0.26", "W 0.09"], "Bader_charges_e": ["Si +1.61", "H -0.09"], "one_electron_levels_in_the_gap_eV": {"HSE06": ["0.08: up, filled, 64% on W, 34% on Se", "0.32: up, filled, 67% on W, 31% on Se", "1.87: up, empty, 66% on W, 32% on Se", "0.32: down, filled, 64% on W, 32% on Se", "0.92: down, empty, 66% on W, 32% on Se"], "r²SCAN+rVV10 with spin–orbit coupling": ["0.10: filled", "0.17: filled", "0.40: empty"]}, "nearest_atoms": ["Si 1.58 0.93 -0.26", "H -1.58 -0.93 2.97", "Se -0.72 -0.44 1.86", "Se -0.43 -0.26 -1.14", "Se 2.56 -0.37 1.48", "Se 2.72 -0.48 -1.77", "Se 0.96 2.64 -1.78", "Se 0.96 2.47 1.50", "Se -2.34 -3.30 1.78", "Se -4.03 -0.39 1.80", "W 2.71 3.47 -0.09", "W 4.35 0.61 -0.09", "W -2.41 0.56 0.17", "W -0.67 -2.38 0.16", "W 2.67 -2.37 -0.03", "W -0.68 3.55 -0.03", "Se 4.34 2.50 -1.76", "Se 4.30 2.48 1.60", "Se 1.06 -3.27 1.72", "Se -2.27 2.54 1.70"], "next_states_found": [{"higher_by_eV": {"HSE06": 0.16}, "net_spin_μB": 1, "structure": "One Si lies 0.27 Å along the normal and 0.68 Å sideways from a site of W, with 5 Se at 2.36 (×2), 2.41, 2.44 and 2.47 Å and 2 W at 2.79 Å. From it, that site's other neighbours are 1 Se at 3.73 Å. One H lies 1.74 Å along the normal and 0.79 Å sideways from a site of W, with 1 Se at 1.48 Å. The sheet bends by 0.2 Å across the cell. The Si and the H are 2.54 Å apart."}]}, {"charge": -1, "method": "HSE06", "net_spin_μB": 0, "structure": "One Si lies 0.24 Å along the normal and 0.67 Å sideways from a site of W, with 5 Se at 2.37 (×2), 2.39 (×2) and 2.47 Å and 2 W at 2.80 Å. From it, that site's other neighbours are 1 Se at 3.37 Å. One H lies 1.19 Å beyond the sheet's outer plane of atoms, leaning from its nearest atom, with 1 Se at 1.48 Å. The Si and the H are 4.84 Å apart.", "Bader_charges_e": ["Si +1.65", "H -0.10"], "one_electron_levels_in_the_gap_eV": {"HSE06": ["0.32: filled, 61% on W, 34% on Se", "0.49: filled, 67% on W, 31% on Se"], "r²SCAN+rVV10 with spin–orbit coupling": ["0.11 (×2): filled", "0.34 (×2): filled"]}, "charge_correction_eV": 0.72, "nearest_atoms": ["Si 1.58 0.91 -0.24", "H -1.58 -0.91 2.94", "Se -0.71 -0.41 1.85", "Se -0.41 -0.24 -1.14", "Se 0.95 2.61 -1.76", "Se 2.74 -0.48 -1.76", "Se 0.96 2.44 1.49", "Se 2.59 -0.39 1.49", "Se -2.33 -3.29 1.77", "Se -4.01 -0.38 1.77", "W 4.36 0.59 -0.08", "W 2.69 3.48 -0.08", "W -2.38 0.61 0.15", "W -0.66 -2.37 0.15", "W -0.73 3.50 -0.03", "W 2.67 -2.38 -0.02", "Se 4.32 2.49 -1.74", "Se 4.29 2.48 1.60", "Se 1.06 -3.27 1.71", "Se -2.30 2.55 1.71"], "next_states_found": [{"higher_by_eV": {"HSE06": 0.18}, "net_spin_μB": 0, "structure": "One Si lies 0.25 Å along the normal and 0.68 Å sideways from a site of W, with 5 Se at 2.36 (×2), 2.41 (×2) and 2.45 Å and 2 W at 2.80 Å. From it, that site's other neighbours are 1 Se at 3.68 Å. One H lies 1.75 Å along the normal and 0.76 Å sideways from a site of W, with 1 Se at 1.48 Å. The sheet bends by 0.1 Å across the cell. The Si and the H are 2.51 Å apart."}]}], "lowest_neutral_shapes_of_the_search": [{"method": "r²SCAN+rVV10, roughly, in the small cell", "above_the_lowest_eV": 0.0, "net_spin_μB": 1, "structure": "One Si lies 0.26 Å along the normal and 0.68 Å sideways from a site of W, with 5 Se at 2.37 (×2), 2.40, 2.42 and 2.51 Å and 2 W at 2.78 Å. From it, that site's other neighbours are 1 Se at 3.44 Å. One H lies 1.22 Å beyond the sheet's outer plane of atoms, leaning from its nearest atom, with 1 Se at 1.48 Å. The Si and the H are 4.91 Å apart."}, {"method": "r²SCAN+rVV10, roughly, in the small cell", "above_the_lowest_eV": 0.15, "net_spin_μB": 1, "structure": "One Si lies 0.28 Å along the normal and 0.69 Å sideways from a site of W, with 5 Se at 2.37 (×2), 2.42, 2.45 and 2.49 Å and 2 W at 2.78 Å. From it, that site's other neighbours are 1 Se at 3.75 Å. One H lies 1.75 Å along the normal and 0.81 Å sideways from a site of W, with 1 Se at 1.48 Å. The Si and the H are 2.56 Å apart."}, {"method": "r²SCAN+rVV10, roughly, in the small cell", "above_the_lowest_eV": 0.82, "net_spin_μB": 1, "structure": "One Si lies 0.26 Å along the normal and 0.82 Å sideways from a site of W, with 5 Se at 2.36 (×3), 2.40 and 2.57 Å and 2 W at 2.69 Å. From it, that site's other neighbours are 1 Se at 3.59 Å. One H lies 0.91 Å beyond the sheet's outer plane of atoms, in line with a site of Se along the normal, with 1 Se at 1.51 Å. Around a taken site of W, Se–Se has closed from 3.33 to 2.86 Å. The Si and the H are 3.32 Å apart."}], "run_times": ["r²SCAN+rVV10 single point in our DFT code (48 atoms): 18 s on 4 vCPUs (AMD EPYC).", "r²SCAN+rVV10 rough relaxations of the search, up to eight in turn, in our DFT code, 16 runs (49 atoms): 322 to 2,953 s each on 4 vCPUs (AMD EPYC, AMD EPYC 9755).", "relaxations with a learned potential, and not DFT (49 atoms): 3 s on one shared H100.", "r²SCAN+rVV10 single point in our DFT code, 5 runs (108 to 109 atoms): 47 to 239 s each on 16 vCPUs (AMD EPYC, AMD EPYC 9755).", "r²SCAN+rVV10 relaxation in our DFT code, 14 runs (109 atoms): 166 to 691 s each on 16 vCPUs (AMD EPYC 9755, Intel Xeon 6975P-C).", "HSE06 single point in our DFT code (108 atoms): 17 s on one H200.", "HSE06 relaxation in our DFT code, 7 runs (109 atoms): 17 to 34 s each on one H100.", "HSE06 search for a lower electronic state in our DFT code, 3 runs (109 atoms): 64 to 88 s each on one H100.", "r²SCAN+rVV10 search for a lower electronic state in our DFT code, 4 runs (109 atoms): 636 to 2,184 s each on 16 vCPUs (AMD EPYC 9755).", "screened hybrid single point in our DFT code (108 atoms): 36 s on one H200.", "screened hybrid single point with a search for a lower electronic state in our DFT code, 3 runs (109 atoms): 59 to 197 s each on one H100.", "rev-vdW-DF2 single point in our DFT code (108 atoms): 42 s on 16 vCPUs (AMD EPYC).", "rev-vdW-DF2 relaxation with a search for a lower electronic state in our DFT code, 3 runs (109 atoms): 210 to 868 s each on 16 vCPUs (AMD EPYC 9755).", "r²SCAN+rVV10 spin–orbit single point in our DFT code (108 atoms): 15 s on one H200.", "r²SCAN+rVV10 spin–orbit single point with a search for a lower electronic state in our DFT code, 3 runs (109 atoms): 31 to 61 s each on one H100."]}